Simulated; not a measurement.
{"formula": "Cs3Na3MgBr8", "space_group": "R-3m", "property": "relaxed structure and formation energy", "method": {"name": "r²SCAN+rVV10", "program": "dft"}, "notes": ["A learned potential took the relaxation's first steps, and DFT finished it. No distortion of lower symmetry was looked for, except any that an order of spins or orbitals brings, so the crystal may be unstable against one.", "The hull is built from a list of measured and predicted phases of these elements, in the same method. Most of those were relaxed by a learned potential and then loosely by DFT, which in a few left the potential's cell as it was.", "A label such as Br1 counts that element's sites, in the structure's order.", "The formation energy is relative to bcc Cs, bcc Na, hcp Mg and solid Br₂.", "Our list of phases has no other structure of this formula, so none was compared.", "The gap of a halide in r²SCAN+rVV10 is typically 25 to 35% too narrow, by our tests."], "structure": {"cell": {"a": 8.609, "c": 24.675}, "sites": [["Cs", "9d", 0.5, 0, 0.5], ["Na", "9e", 0.5, 0, 0], ["Mg", "3a", 0, 0, 0], ["Br", "6c", 0, 0, 0.2683], ["Br", "18h", 0.1525, 0.8475, 0.0611]], "relaxed_in": "r²SCAN+rVV10", "before_relaxation": {"source": "a calculated one from the Alexandria database", "space_group": "R-3m", "cell": {"a": 8.911, "c": 24.803}, "sites": [["Cs", "9d", 0.5, 0, 0.5], ["Na", "9e", 0.5, 0, 0], ["Mg", "3a", 0, 0, 0], ["Br", "6c", 0, 0, 0.2677], ["Br", "18h", 0.1497, 0.8503, 0.061]]}}, "values": {"formation_energy_eV_per_atom": -1.832, "energy_above_hull_meV_per_atom": 73, "cohesive_energy_eV_per_atom": 3.13, "band_gap_eV": 4.46, "gap_is_direct": true, "least_direct_gap_eV": 4.46, "density_g_per_cm3": 3.56, "volume_Å3_per_atom": 35.2, "magnetic_order": "none", "dimensions_of_bonding": 3, "is_polar": false, "nearest_neighbours_Å": {"Mg–Br": 2.73, "Na–Br": 2.96, "Cs–Br": 3.53}, "neighbours": {"Cs": "6 Br at 3.53 Å", "Na": "6 Br (2 at 2.96 and 4 at 3.00 Å) [NaBr₆ octahedron, angles 78 to 102°]", "Mg": "6 Br at 2.73 Å [MgBr₆ octahedron]", "Br1": "3 Na at 2.96 Å and 3 Cs at 3.53 Å", "Br2": "1 Mg at 2.73 Å, 2 Na at 3.00 Å and 2 Cs at 3.53 Å"}, "lowest_mixture_of_other_formulas": [{"formula": "NaBr", "space_group": "Fm-3m", "share_of_atoms": 0.4, "formation_energy_eV_per_atom": -1.8, "structure_is_from": "the Materials Project"}, {"formula": "CsMgBr3", "space_group": "P6_3/mmc", "share_of_atoms": 0.333, "formation_energy_eV_per_atom": -1.908, "structure_is_from": "the Materials Project"}, {"formula": "CsBr", "space_group": "Pm-3m", "share_of_atoms": 0.267, "formation_energy_eV_per_atom": -2.06, "structure_is_from": "the Materials Project"}], "energy_above_that_mixture_meV_per_atom": 73}, "notes_on_the_results": {"notes": ["Through its 6 Br, Na shares edges with 4 Na and 2 Mg. Through its 6 Br, Mg shares edges with 6 Na. That count leaves out Cs.", "No moments survive from a start with parallel spins.", "The band gap is direct, at Γ."], "on_the_method": {"known_error": "On compounds with a large volume per atom in our tests, it missed measured formation enthalpies by 0.06 eV per atom and volumes by 1.7% on average. Its competing phases and elements may have used any of our builds. Put on one zero, their energies agreed within 0.13 meV per atom in nine of ten, but about one magnetic run in fifty ended in another state."}}, "run_times": {"relaxation_and_ground_state": ["The learned potential PET-MAD, first guess at the structure, which DFT may not use (15 atoms): 12 s on 4 vCPUs (AMD EPYC).", "r²SCAN+rVV10 single point (15 atoms, 25 k-points, spin-polarised): 34 s on 4 vCPUs (Intel Xeon).", "r²SCAN+rVV10 relaxation, 2 runs (15 atoms): 8 s (25 k-points, 6 steps) and 17 s (108 k-points, 2 steps) on 16 vCPUs (Intel Xeon).", "r²SCAN+rVV10 single point with band energies (15 atoms, 25 k-points, bands at 28 k-points): 11 s on 16 vCPUs (Intel Xeon).", "r²SCAN+rVV10 single point with band energies (15 atoms, 25 k-points, bands at 3 k-points): 12 s on 4 vCPUs (Intel Xeon).", "Together these used 13 vCPU-minutes."]}}